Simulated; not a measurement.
{"material": "amorphous SiO₂/largely crystalline HfO₂ with an oxide layer of Tm, at 3.6×10¹⁴ cations/cm²", "family": "thinner and thicker dipole layers between amorphous silica and largely crystalline hafnia", "design": {"dopant": "Tm", "codopant": null, "share": 50, "cations": 4}, "added_cations_1e14_per_cm2": {"Tm": 3.63}, "method": "Learned potentials made this structure. NEP89 quenched the two films, and PET-MAD relaxed them, and then, with every mass set to 25 u, melted the middle of the stack at 5000 K, held it at 3200 K for 4.5 ps, cooled it to 1400 K in 9 ps and then to 100 K, and relaxed it. r²SCAN in our DFT code at 500 eV (PAW, Γ point, dipole correction) then relaxed it for up to 12 steps, towards 0.12 eV/Å. Atoms tagged 0 stayed where the potentials put them, and those tagged 2 moved as one body. The undoped stacks' and crystalline oxides' values were calculated beforehand in our DFT code, with the same PAW files. A threshold shift is the vacuum step of a blank, which is the same stack with a layer of HfO₂, less this stack's. The learned potential is poor for open 4f shells, so it melted Lu in place of Tm, and only the DFT relaxation tells the two apart. There Tm is trivalent, with its 4f electrons held in the core, so their levels are left out of the gap. The blank's layer has as many cations as this one. What HSE06 adds to the blank is taken from a blank with eight. No cell was tested for whether bonds still join the silica to the hafnia.", "check_against_measurements": "At this dose the method failed its check. With La, Al and Y, mean shifts from the blank were 0.165 V off, where predicting no shift gives 0.166, though the three came out in the measured order. From the stack with no layer, which wasn't the check's zero, they were 0.05 V off. The measured values were interpolated or scaled from other doses, and the other elements and quantities are unchecked at this one. No measured shift was compared for Tm.", "limits": "There is no silicon channel, gate metal or fixed charge, and the layer was put at the interface by hand. The potentials have no explicit long-range electrostatics. PET-MAD's energies favour large dipoles more than r²SCAN's do, so it probably exaggerates differences between layers. The slab's free faces can set its gap. The melt's height is fixed by an assumed volume for each oxide, which the added thickness mostly repeats.", "note": "This is one small glass. Its step scatters from glass to glass by 0.6 to 1.2 V, depending on the layer, so only the mean of many is a prediction. A state's shares are as our DFT code divides it among the atoms, and another division would give other shares.", "caution": "Some of these results are doubtful; see the notes after them.", "zero_of_the_shifts": "The blank only adds HfO₂ to HfO₂, which should shift nothing, yet its vacuum step lies 0.21 ± 0.05 V from that of the stack with no layer, for an unknown cause. So the zero of these shifts is unsure by about that much, and those from the blank were mostly more negative than the measured ones. This layer's mean shift is negative from the blank and positive from the stack with no layer, so the calculation doesn't show which way it moves a threshold.", "threshold_shift_of_all_cells_V": {"mean": -0.012, "standard_error": 0.068, "cells": 128, "mean_from_the_stack_with_no_layer": 0.201}, "r2SCAN": {"vacuum_step_hafnia_less_silica_eV": -1.807, "slab_gap_eV": 4.083, "highest_filled_state_shares": {"O": 0.93, "Si": 0.0, "Hf": 0.07, "Tm": 0.0}, "lowest_empty_state_shares": {"O": 0.45, "Si": 0.0, "Hf": 0.53, "Tm": 0.02}, "threshold_shift_V": 1.147, "largest_force_left_eV_per_angstrom": 0.047, "dopants": {"Tm": {"effective_coordination_number": 4.61, "oxygen_bond_angstrom": 2.162, "share_of_its_oxygens_on_Si": 0.65, "share_of_its_oxygens_on_Hf": 0.47}}, "Si_O_Si_bridges": 40, "oxygens_on_one_Si": 16, "O_O_bonds": 0}, "structure_from_the_learned_potentials": {"cell_angstrom": [10.5, 10.5, 28.0], "elements": "O O Si O O Si O O O O Si Si O Si O O Si Si Si O Si O O O Si Si O O O O Si Si O O O O Si O O O O O Si O Si Si O Si O O O O Si O O O O O O O O Si O Si Si Si O O Si O O O O O Hf O O O O O O Hf Hf Hf Hf O Hf Hf O O O O O O O Hf O Hf O O O O O O Hf O Hf Hf O O Hf O Hf O O O O O Hf Hf Hf O O Hf O O O Hf O O O Hf Hf O O Hf O O O O Hf Hf O O Tm O Tm O Tm Tm O O O O", "tags": "1001110011011110011100101001010001101000000101000011000101100111111101012112212121111221111122222121122112221122212211111111222211122122121122221111111111", "positions_angstrom": [[6.449, 6.142, 14.344], [4.109, 6.675, 7.47], [1.584, 4.051, 7.993], [6.228, 9.755, 12.024], [5.721, 6.072, 11.711], [9.534, 9.34, 14.047], [2.352, 7.379, 5.717], [8.678, 5.124, 7.61], [3.002, 1.378, 10.239], [8.778, 3.39, 9.7], [1.629, 8.667, 6.438], [5.255, 6.312, 13.258], [0.076, 8.969, 12.891], [2.13, 8.414, 9.608], [4.772, 7.926, 13.367], [1.655, 8.47, 8.064], [7.398, 9.168, 8.526], [2.413, 5.299, 10.664], [6.746, 0.145, 10.83], [8.591, 5.147, 16.546], [3.836, 0.393, 6.295], [2.869, 3.189, 7.525], [3.04, 10.382, 17.778], [0.127, 3.354, 7.829], [2.343, 7.172, 15.698], [7.943, 5.652, 6.246], [7.91, 9.407, 5.426], [0.969, 9.181, 10.447], [6.96, 10.434, 7.606], [2.285, 6.881, 10.237], [5.672, 6.67, 7.89], [6.789, 10.482, 5.985], [5.194, 10.15, 5.745], [3.511, 9.27, 9.689], [2.505, 8.27, 14.564], [5.534, 3.272, 6.652], [1.06, 9.839, 11.923], [0.074, 8.82, 5.95], [6.182, 8.06, 8.586], [6.534, 6.389, 6.559], [7.602, 4.289, 5.374], [2.514, 9.981, 6.043], [3.943, 3.288, 6.296], [5.488, 0.578, 9.939], [9.007, 8.393, 6.152], [3.52, 8.978, 13.545], [3.984, 0.674, 7.901], [2.973, 6.073, 6.464], [8.116, 2.613, 7.277], [3.692, 1.853, 5.541], [7.58, 1.49, 11.286], [1.603, 4.307, 9.617], [9.042, 3.619, 8.125], [3.614, 4.779, 5.642], [7.008, 1.477, 5.341], [3.938, 4.787, 10.396], [8.846, 6.849, 5.599], [1.969, 4.668, 12.08], [8.501, 3.564, 12.372], [8.65, 8.45, 7.75], [5.913, 5.393, 8.858], [3.951, 0.351, 9.481], [6.14, 1.426, 13.985], [7.843, 3.098, 10.992], [4.526, 1.472, 14.093], [5.514, 5.041, 10.426], [8.428, 8.141, 14.248], [6.363, 3.72, 10.749], [7.038, 2.917, 6.111], [7.791, 9.735, 9.96], [1.665, 5.462, 7.215], [4.253, 10.313, 14.197], [0.381, 5.987, 22.653], [10.326, 0.764, 17.646], [2.197, 3.89, 18.576], [8.021, 7.728, 20.644], [5.301, 0.733, 20.839], [1.171, 2.939, 14.604], [8.066, 2.476, 22.598], [4.541, 8.788, 18.841], [0.376, 2.487, 22.658], [6.342, 8.872, 17.932], [2.726, 7.824, 18.531], [10.496, 5.963, 17.284], [2.836, 4.053, 14.698], [0.374, 9.489, 22.659], [6.774, 4.227, 22.226], [4.914, 5.482, 17.387], [4.088, 5.355, 13.835], [8.784, 2.752, 18.807], [5.997, 0.457, 17.588], [10.3, 9.825, 15.4], [8.021, 4.225, 20.64], [8.066, 9.473, 22.604], [5.3, 4.232, 20.836], [1.523, 7.738, 22.23], [0.051, 0.735, 20.842], [1.543, 0.765, 18.87], [2.771, 7.744, 20.643], [4.072, 6.007, 19.02], [0.761, 0.896, 12.096], [8.021, 0.724, 20.646], [5.3, 7.736, 20.838], [8.317, 9.55, 18.172], [4.191, 1.416, 17.398], [0.049, 7.737, 20.843], [4.185, 2.483, 21.125], [6.772, 7.728, 22.228], [4.165, 2.173, 15.516], [2.078, 2.071, 17.245], [1.521, 0.737, 22.233], [8.07, 5.972, 22.599], [9.437, 2.482, 21.127], [6.497, 8.674, 15.992], [5.624, 2.481, 22.653], [2.817, 9.489, 22.603], [3.401, 4.336, 16.675], [3.91, 2.59, 18.971], [7.978, 4.479, 18.444], [7.663, 6.875, 15.737], [0.273, 2.345, 16.242], [2.634, 9.492, 12.341], [3.681, 7.128, 16.647], [10.203, 9.221, 17.292], [2.772, 4.235, 20.64], [2.822, 5.988, 22.594], [2.819, 2.49, 22.601], [9.439, 5.981, 21.126], [1.094, 2.569, 19.508], [8.526, 0.06, 13.662], [6.563, 6.747, 17.565], [9.435, 9.484, 21.13], [6.77, 0.728, 22.23], [9.322, 7.544, 16.704], [5.628, 5.981, 22.65], [4.189, 5.984, 21.121], [6.169, 3.995, 17.764], [0.051, 4.232, 20.842], [1.621, 5.96, 18.541], [1.006, 9.211, 18.902], [1.526, 4.235, 22.228], [4.184, 9.485, 21.128], [5.624, 9.48, 22.656], [2.772, 0.742, 20.646], [2.035, 2.472, 11.631], [9.383, 5.88, 18.961], [8.132, 2.104, 13.781], [1.312, 7.816, 16.833], [6.584, 9.613, 13.984], [8.062, 1.173, 17.731], [0.454, 4.012, 17.25], [1.648, 5.774, 15.311], [8.788, 2.095, 15.846], [3.588, 2.408, 13.167]]}, "structure_after_r2SCAN": {"cell_angstrom": [10.5, 10.5, 28.0], "elements": "O O Si O O Si O O O O Si Si O Si O O Si Si Si O Si O O O Si Si O O O O Si Si O O O O Si O O O O O Si O Si Si O Si O O O O Si O O O O O O O O Si O Si Si Si O O Si O O O O O Hf O O O O O O Hf Hf Hf Hf O Hf Hf O O O O O O O Hf O Hf O O O O O O Hf O Hf Hf O O Hf O Hf O O O O O Hf Hf Hf O O Hf O O O Hf O O O Hf Hf O O Hf O O O O Hf Hf O O Tm O Tm O Tm Tm O O O O", "tags": "1001110011011110011100101001010001101000000101000011000101100111111101012112212121111221111122222121122112221122212211111111222211122122121122221111111111", "positions_angstrom": [[6.499, 6.248, 14.34], [4.109, 6.675, 7.47], [1.584, 4.051, 7.993], [6.255, 9.803, 12.01], [5.76, 6.121, 11.693], [9.605, 9.409, 14.023], [2.352, 7.379, 5.717], [8.678, 5.124, 7.61], [2.995, 1.354, 10.227], [8.775, 3.412, 9.697], [1.629, 8.667, 6.438], [5.314, 6.392, 13.238], [0.147, 9.024, 12.874], [2.152, 8.444, 9.596], [4.822, 8.0, 13.342], [1.655, 8.47, 8.064], [7.398, 9.168, 8.526], [2.417, 5.349, 10.669], [6.768, 0.185, 10.81], [8.673, 5.252, 16.527], [3.836, 0.393, 6.295], [2.869, 3.189, 7.525], [3.158, 10.536, 17.737], [0.127, 3.354, 7.829], [2.409, 7.264, 15.666], [7.943, 5.652, 6.246], [7.91, 9.407, 5.426], [1.004, 9.241, 10.425], [6.96, 10.434, 7.606], [2.289, 6.918, 10.23], [5.672, 6.67, 7.89], [6.789, 10.482, 5.985], [5.194, 10.15, 5.745], [3.55, 9.268, 9.676], [2.564, 8.366, 14.536], [5.534, 3.272, 6.652], [1.115, 9.899, 11.896], [0.074, 8.82, 5.95], [6.182, 8.06, 8.586], [6.534, 6.389, 6.559], [7.602, 4.289, 5.374], [2.514, 9.981, 6.043], [3.943, 3.288, 6.296], [5.502, 0.623, 9.933], [9.007, 8.393, 6.152], [3.578, 9.062, 13.511], [3.984, 0.674, 7.901], [2.973, 6.073, 6.464], [8.116, 2.613, 7.277], [3.692, 1.853, 5.541], [7.601, 1.53, 11.282], [1.633, 4.315, 9.624], [9.042, 3.619, 8.125], [3.614, 4.779, 5.642], [7.008, 1.477, 5.341], [3.942, 4.83, 10.42], [8.846, 6.849, 5.599], [1.986, 4.747, 12.099], [8.503, 3.646, 12.337], [8.65, 8.45, 7.75], [5.913, 5.393, 8.858], [3.972, 0.352, 9.474], [6.206, 1.49, 13.968], [7.833, 3.138, 10.98], [4.588, 1.556, 14.033], [5.521, 5.07, 10.428], [8.505, 8.213, 14.24], [6.347, 3.738, 10.757], [7.038, 2.917, 6.111], [7.803, 9.76, 9.949], [1.665, 5.462, 7.215], [4.31, 10.4, 14.164], [0.455, 6.107, 22.621], [10.408, 0.871, 17.624], [2.28, 4.025, 18.549], [8.095, 7.848, 20.612], [5.375, 0.853, 20.807], [1.229, 3.017, 14.581], [8.14, 2.596, 22.566], [4.613, 8.892, 18.81], [0.45, 2.607, 22.626], [6.421, 8.976, 17.914], [2.797, 7.937, 18.498], [10.569, 6.081, 17.28], [2.895, 4.131, 14.656], [0.448, 9.61, 22.627], [6.847, 4.347, 22.194], [4.994, 5.586, 17.338], [4.162, 5.424, 13.824], [8.871, 2.891, 18.773], [6.06, 0.557, 17.531], [10.375, 9.903, 15.37], [8.095, 4.345, 20.608], [8.139, 9.593, 22.572], [5.374, 4.352, 20.804], [1.597, 7.858, 22.198], [0.125, 0.855, 20.81], [1.65, 0.887, 18.825], [2.845, 7.864, 20.611], [4.158, 6.077, 18.98], [0.79, 0.952, 12.074], [8.095, 0.844, 20.614], [5.374, 7.856, 20.806], [8.393, 9.656, 18.158], [4.287, 1.576, 17.346], [0.122, 7.857, 20.811], [4.259, 2.603, 21.093], [6.846, 7.848, 22.196], [4.206, 2.291, 15.437], [2.16, 2.194, 17.205], [1.595, 0.857, 22.201], [8.144, 6.092, 22.567], [9.51, 2.602, 21.095], [6.572, 8.754, 15.982], [5.698, 2.601, 22.621], [2.891, 9.609, 22.571], [3.48, 4.427, 16.651], [3.986, 2.699, 18.945], [8.03, 4.602, 18.421], [7.748, 6.967, 15.719], [0.352, 2.47, 16.238], [2.692, 9.569, 12.304], [3.749, 7.217, 16.611], [10.286, 9.33, 17.262], [2.846, 4.356, 20.608], [2.896, 6.108, 22.562], [2.893, 2.611, 22.569], [9.512, 6.102, 21.094], [1.178, 2.69, 19.461], [8.586, 0.119, 13.646], [6.644, 6.844, 17.563], [9.508, 9.604, 21.098], [6.844, 0.848, 22.198], [9.389, 7.655, 16.697], [5.702, 6.101, 22.618], [4.263, 6.104, 21.089], [6.241, 4.074, 17.709], [0.124, 4.352, 20.81], [1.686, 6.093, 18.539], [1.118, 9.323, 18.856], [1.6, 4.355, 22.196], [4.258, 9.605, 21.096], [5.697, 9.601, 22.624], [2.845, 0.862, 20.614], [2.055, 2.545, 11.568], [9.451, 5.992, 18.944], [8.215, 2.172, 13.758], [1.386, 7.918, 16.796], [6.634, 9.68, 13.97], [8.14, 1.288, 17.714], [0.536, 4.141, 17.229], [1.725, 5.861, 15.285], [8.866, 2.187, 15.831], [3.659, 2.461, 13.076]]}, "notes_on_the_results": {"known_limit": "Where our DFT code holds a lanthanide's 4f shell in the core, it uses pslibrary's PAW files with an added f projector. That projector was set by agreement with VASP, so a repeat in VASP isn't wholly independent. "}, "run_times": ["melt and quench of 2 cells with the learned potential PET-MAD, 64 runs (154 atoms): 1,906 to 5,126 s each on 4 vCPUs (AMD EPYC, Intel Xeon).", "r²SCAN relaxation in our DFT code, 128 runs (154 atoms): 114 to 823 s each on 16 vCPUs (AMD EPYC, Intel Xeon).", "HSE06 single point in our DFT code, 4 runs (154 atoms): 477 to 564 s each on 16 vCPUs (AMD EPYC)."]}